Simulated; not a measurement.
{"material": "amorphous Si₅₇B₄₃ oxide", "family": "silicate glasses and oxynitrides", "design": {"base": "Si", "second": "B", "second_percent": 43, "third": null, "third_percent": 0, "fourth": null, "fourth_percent": 0, "nitrogen": 0}, "nominal_atomic_percent": {"B": 15.44, "O": 64.09, "Si": 20.47}, "method": "One cell of this glass, which learned potentials quenched from the melt and DFT then relaxed. One cell's values scatter about the glass's. Springs kept the hot anions from pairing. So fast a quench leaves more disorder than a real glass has, and the composition may really crystallise or unmix. VASP then calculated the cells in r²SCAN+rVV10 at one k-point, without spin. A cell counts as relaxed if no force is over 0.15 eV/Å. A learned potential proposes how the ions follow a strain or a field, and directions in which it slides are pinned. That can leave one cell's modulus a fifth too high. The moduli are Voigt's averages, an upper bound. Neighbours are counted within 1.32 times the cation's usual distance to its three nearest anions, and their means are over the cations. The mean bond length averages each kind of bond's median. The formation energy is from the elements' crystals and molecules, whose runs had their own cutoff and k-meshes, with no correction. The electrons' responses are plain r²SCAN's. The spectrum is of independent electrons on a finer mesh, with the empty bands raised by HSE06's shift. Tauc's line is fitted where α is 30,000 to 200,000 per cm, and no gap is given where it ends well below the cells' lowest transitions. The index is at 633 nm, from ε∞ in a finite field, with that spectrum's dispersion.", "check_against_measurements": {"summary": "Against measurements on dense films and bulk glasses of oxides and oxynitrides, this method's mean error, and its root-mean-square error in a change, were: density 1% low and 5% (45 cases); Young's modulus 18% low and 21% (29 cases); index 1% high and 3% (34 cases); dielectric constant κ 3% low and 37% (76 cases); Tauc gap 13% low and 23% (31 cases, and 1 with no value). Over amorphous materials of all sorts, they were 1% high and 2% for 50 bond lengths, and 1% high and 13% for 53 coordination numbers. No formation energy or thermal conductivity was compared.", "properties": {"density": {"bar": "met", "least_change_taken_as_resolved": "12%"}, "Young's modulus": {"bar": "missed, with an error in a change of 21% (23% among films), against a bar of 11% and 64% for predicting no change", "least_change_taken_as_resolved": "26%"}, "refractive index": {"bar": "missed, with an error in a change of 4.1% among films, against a bar of 3.5% and 19% for predicting no change", "least_change_taken_as_resolved": "7%"}, "dielectric constant κ": {"bar": "missed, with an error in a change of 37% (45% among films), against a bar of 15% and 90% for predicting no change", "least_change_taken_as_resolved": "57%"}, "Tauc gap": {"bar": "missed, with an error in a change of 23%, against a bar of 9% and 39% for predicting no change", "least_change_taken_as_resolved": "26%"}, "mean bond length": {"bar": "missed, with an error in a change of 2.7% among films, against a bar of 2% and 22% for predicting no change", "least_change_taken_as_resolved": "4%"}, "mean coordination number": {"bar": "missed, with an error in a change of 13% (15% among films), against a bar of 10% and 69% for predicting no change", "least_change_taken_as_resolved": "17%"}}}, "atoms_in_the_cell": {"B": 16, "O": 66, "Si": 21}, "density_g_per_cm3": 1.892, "youngs_modulus_gpa": 33.682, "mean_coordination": 3.568, "mean_bond_length_angstrom": 1.53, "formation_energy_ev_per_atom": -2.777, "bulk_modulus_gpa": 19.643, "shear_modulus_gpa": 13.87, "failures": [], "structure_from_the_learned_potential": {"cubic_cell_side_angstrom": 11.626, "positions_angstrom": {"B": [[8.779, 1.001, 6.129], [4.324, 3.404, 5.271], [10.397, 3.857, 10.823], [4.009, 10.706, 1.224], [3.692, 6.518, 2.538], [8.913, 9.713, 3.807], [1.54, 9.042, 0.677], [11.103, 1.491, 6.71], [5.774, 2.51, 0.492], [1.177, 0.084, 8.008], [9.995, 0.256, 0.588], [4.205, 3.721, 7.693], [7.62, 7.39, 8.782], [3.152, 10.233, 7.635], [3.418, 5.643, 4.869], [0.892, 6.221, 9.006]], "O": [[9.836, 3.979, 3.844], [6.666, 8.37, 9.002], [11.211, 2.519, 5.791], [2.209, 5.191, 11.294], [0.097, 6.92, 9.87], [2.008, 7.862, 0.148], [5.355, 11.014, 5.052], [1.749, 9.272, 2.019], [6.891, 1.046, 3.716], [3.263, 4.702, 7.695], [4.904, 8.489, 4.45], [8.719, 2.136, 5.36], [4.941, 9.85, 1.781], [0.13, 6.221, 0.845], [6.387, 8.205, 6.498], [4.655, 3.103, 6.565], [1.706, 6.868, 8.128], [3.326, 4.296, 5.001], [0.908, 11.308, 9.277], [3.795, 10.795, 11.509], [10.581, 9.602, 9.711], [9.984, 5.161, 10.81], [2.858, 6.497, 5.789], [7.026, 8.055, 1.82], [9.928, 0.757, 6.857], [0.918, 4.847, 9.054], [9.451, 2.897, 10.627], [7.088, 6.286, 8.187], [0.069, 3.492, 11.072], [5.877, 10.733, 9.952], [2.457, 6.112, 2.127], [2.137, 11.078, 7.268], [8.863, 1.0, 0.731], [3.518, 10.044, 8.947], [10.485, 1.459, 3.494], [0.81, 11.36, 3.396], [9.975, 10.537, 4.107], [5.684, 8.489, 11.334], [3.85, 9.599, 6.66], [7.739, 0.123, 6.086], [0.891, 9.948, 11.524], [4.331, 7.022, 8.057], [2.391, 2.846, 10.082], [6.943, 2.565, 11.413], [9.149, 8.465, 3.289], [10.659, 0.185, 11.034], [3.996, 0.896, 9.521], [4.102, 6.155, 3.773], [7.624, 10.124, 4.031], [5.737, 2.353, 1.83], [8.121, 9.573, 10.751], [8.911, 7.602, 9.113], [9.878, 7.758, 11.493], [0.566, 1.16, 7.436], [8.644, 5.929, 2.459], [7.135, 6.987, 4.178], [4.586, 2.599, 11.469], [4.717, 3.302, 8.889], [7.244, 3.768, 3.438], [2.899, 10.123, 4.294], [10.477, 11.179, 1.652], [4.974, 2.762, 4.278], [8.846, 3.541, 1.416], [4.515, 7.215, 1.701], [5.506, 6.084, 5.978], [3.174, 11.425, 2.042]], "Si": [[5.803, 6.939, 7.392], [10.848, 11.543, 3.18], [5.535, 8.396, 1.31], [8.625, 4.339, 2.799], [4.252, 9.826, 5.108], [3.029, 6.268, 7.398], [2.135, 10.561, 2.954], [10.092, 2.578, 4.603], [4.274, 11.016, 9.986], [6.883, 11.41, 4.73], [11.605, 10.658, 10.4], [8.494, 2.494, 0.233], [8.015, 7.363, 2.894], [3.953, 2.431, 10.003], [9.387, 8.683, 10.253], [6.244, 2.485, 3.35], [5.943, 7.44, 5.109], [6.579, 9.336, 10.298], [1.745, 6.354, 0.705], [10.823, 6.489, 11.176], [1.422, 4.076, 10.392]]}}, "structure_relaxed_by_dft": {"cubic_cell_side_angstrom": 11.687, "positions_angstrom": {"B": [[8.826, 0.995, 5.957], [4.638, 3.475, 5.59], [10.31, 3.882, 10.91], [3.97, 10.651, 1.14], [3.615, 6.548, 2.605], [8.964, 9.893, 3.548], [1.462, 9.041, 0.596], [11.117, 1.476, 6.695], [5.68, 2.547, 0.743], [1.148, 0.022, 7.952], [10.213, 0.337, 0.49], [4.32, 3.804, 8.015], [7.622, 7.31, 8.861], [3.209, 10.362, 7.531], [3.541, 5.666, 5.003], [0.895, 6.186, 9.125]], "O": [[9.975, 4.08, 3.861], [6.635, 8.282, 9.074], [11.249, 2.575, 5.859], [2.101, 5.122, 11.472], [0.066, 6.876, 9.969], [1.946, 7.825, 0.157], [5.392, 11.154, 4.79], [1.652, 9.353, 1.927], [6.965, 1.149, 3.475], [3.384, 4.786, 7.961], [5.091, 8.582, 4.427], [8.813, 2.14, 5.195], [4.922, 9.839, 1.729], [0.045, 6.234, 0.903], [6.495, 8.358, 6.589], [4.906, 3.258, 6.916], [1.725, 6.854, 8.272], [3.657, 4.317, 5.164], [0.87, 11.177, 9.171], [3.703, 10.622, 11.487], [10.518, 9.582, 9.69], [9.949, 5.2, 10.924], [2.874, 6.445, 5.925], [6.967, 7.992, 1.862], [9.945, 0.72, 6.723], [0.935, 4.809, 9.172], [9.308, 2.964, 10.735], [7.081, 6.266, 8.175], [11.608, 3.467, 11.123], [5.827, 10.671, 10.004], [2.373, 6.144, 2.2], [2.167, 11.19, 7.193], [9.052, 1.01, 0.753], [3.532, 10.11, 8.845], [10.746, 1.584, 3.478], [0.892, 11.401, 3.484], [9.994, 10.75, 3.851], [5.67, 8.407, 11.403], [3.964, 9.801, 6.548], [7.763, 0.146, 5.859], [0.809, 9.878, 11.436], [4.354, 7.16, 8.079], [2.32, 2.77, 10.309], [6.901, 2.397, 0.13], [9.218, 8.631, 3.06], [10.693, 0.137, 10.922], [3.954, 0.845, 9.68], [4.028, 6.229, 3.844], [7.663, 10.281, 3.754], [5.539, 2.8, 2.066], [8.076, 9.525, 10.802], [8.897, 7.527, 9.225], [9.909, 7.801, 11.57], [0.479, 1.102, 7.457], [8.732, 6.014, 2.468], [7.392, 7.189, 4.298], [4.531, 2.435, 0.026], [4.682, 3.313, 9.238], [7.361, 3.919, 3.537], [2.979, 10.048, 4.15], [10.916, 11.485, 1.522], [5.354, 2.728, 4.716], [8.902, 3.551, 1.501], [4.434, 7.221, 1.733], [5.578, 6.27, 5.978], [3.163, 11.431, 1.938]], "Si": [[5.839, 7.086, 7.439], [11.045, 0.044, 3.106], [5.493, 8.355, 1.323], [8.736, 4.43, 2.846], [4.349, 9.925, 4.979], [3.064, 6.308, 7.536], [2.142, 10.578, 2.889], [10.233, 2.656, 4.582], [4.226, 10.985, 10.001], [6.926, 11.554, 4.477], [11.602, 10.617, 10.32], [8.496, 2.473, 0.356], [8.099, 7.455, 2.877], [3.887, 2.352, 10.247], [9.364, 8.667, 10.311], [6.337, 2.655, 3.465], [6.136, 7.607, 5.171], [6.533, 9.276, 10.358], [1.665, 6.342, 0.77], [10.829, 6.506, 11.273], [1.337, 4.016, 10.533]]}}, "run_times": ["melt and quench on the learned potential PET-MAD-S 1.6, 4 runs (103 atoms): 3,128 to 8,775 s each on 4 vCPUs (AMD EPYC, Intel Xeon).", "r²SCAN+rVV10 relaxation in VASP, 6 runs (103 atoms): 243 to 1,478 s each on 16 vCPUs (AMD EPYC, Intel Xeon).", "r²SCAN response to a field in VASP, 4 runs (103 atoms): 1,068 to 1,811 s each on 16 vCPUs (AMD EPYC).", "r²SCAN response to a field in VASP (again, by damped steps, as the Born charges had missed their sum rule), 4 runs (103 atoms): 1,287 to 3,135 s each on 16 vCPUs (AMD EPYC, Intel Xeon).", "r²SCAN+rVV10 force constants in VASP, 4 runs (103 atoms): 447 to 505 s each on 16 vCPUs (AMD EPYC, Intel Xeon).", "r²SCAN+rVV10 elastic constants in VASP, 6 runs (103 atoms): 625 to 2,068 s each on 16 vCPUs (AMD EPYC).", "HSE06 levels in VASP, 4 runs (103 atoms): 98 to 170 s each on 16 vCPUs (AMD EPYC, Intel Xeon).", "r²SCAN optical spectrum in VASP, 4 runs (103 atoms): 401 to 750 s each on 16 vCPUs (AMD EPYC, Intel Xeon).", "melt and quench on the learned potential PET-MAD-S 1.6 (with VASP's single points, to correct its pressure), 2 runs (103 atoms): 4,504 to 7,052 s each on 4 vCPUs (AMD EPYC)."]}